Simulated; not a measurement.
{"material": "Zr₃Cu₄Si₂ on 6H-SiC(000-1)", "family": "contacts to silicon carbide", "design": {"semiconductor": "6H-SiC", "face": "(000-1)", "contact": "Zr3Cu4Si2"}, "name": "Zr₃Cu₄Si₂ on 6H-SiC(000-1)", "semiconductor": "6H-SiC", "semiconductor_face": "(000-1)", "contact": "Zr3Cu4Si2", "contact_structure": "relaxed from COD 1539121", "contact_space_group": "P-62m", "spin": "none, so any magnetic order is left out", "terminating_element": null, "segregated_element": null, "method": "Periodic cells of alternating semiconductor and contact, each with two interfaces and its own orientation of the contact, which takes the strain. The learned potential PET-MAD chose each cell's endings and arrangement. Our DFT code then relaxed all but the semiconductor's middle in r²SCAN (PAW, 480 eV). A barrier joins r²SCAN's Fermi level to the bulk's HSE06 band edges through the electrostatic potential in that middle, with spin–orbit coupling in the valence edge. It is the named face's, and the interface energy is the mean of that face's and the opposite one's. The interface energy is against the bulk semiconductor and the strained contact, whose strain energy is the learned potential's, at the chemical potentials given, which are in the middle of any range that is left free, and against the pure element for any added atoms. That with no reservoir has each cell at the potentials that favour it least, of those that the two crystals allow. A relaxation has settled once its forces are under 0.12 eV/Å and the next step promises under 0.03 eV, or once they are under 0.35 eV/Å and two steps have gained under 0.03 eV.", "check_against_measurements": {"summary": "This method failed its comparison with measurements on such contacts. Against 8 published barriers of cleanly laid or reacted contacts on bare 6H-SiC, it was 0.39 eV off (root mean square), and 0.18 eV too high on average. Seven more, on oxygen-covered 3C-SiC, were 0.71 eV too low. Over all 15, the difference between two contacts was 0.51 eV off, which is worse than the 0.41 eV of predicting none, and had the right sign in only 12 of 23 pairs that differ by 0.2 eV or more. Most compounds, and interface energies, are unchecked. The calculated gaps are 0.11 to 0.14 eV under the measured ones in Hara's thesis (Kyoto University). So these values are this method's, and aren't known to be a real contact's.", "properties": {}}, "notes": ["with one cell, the barrier is that of the arrangement found, and another search could give a different one", "on this polar face the barrier is rough, as the potential's slope in the semiconductor's middle is followed in a straight line to the face", "every interface is clean and at 0 K; the search lets the outer 3 to 4 Å of each crystal mix, which for a reactive metal can take up most or all of the contact, as that may be only 11 Å thick", "the search is short and can miss the lowest arrangement, and the barriers have no image lowering or band bending", "the k-mesh is shifted to leave out the zone's centre, so states at a band's very edge aren't sampled; a negative barrier means that the Fermi level lies in the band, and its size is rough", "VASP supplied the band edges' small steps from the k-mesh to the true extrema, and the spin–orbit shift", "the search could add or remove outer atoms, so the element that meets the contact needn't be the one that usually ends this face"], "electron_barrier_eV": 0.57, "hole_barrier_eV": 2.34, "hse06_band_gap_eV": 2.91, "interface_energy_J_per_m2": 1.12, "interface_energy_with_no_reservoir_J_per_m2": 2.43, "values_are": "means over the cells", "cells_without_a_result": 0, "barrier_standard_error_eV": 0.27, "barrier_standard_error_is": "from the 0.27 eV by which such a contact's cells usually scatter", "chemical_potentials_against_the_elements_eV": {"Si": -0.36, "C": -0.36, "Zr": -0.73, "Cu": -0.55}, "cells": [{"contact_face": "(0001)", "contact_strains_percent": [-2.8, -2.8], "area_angstrom2": 32.8, "formula": "C36Cu11Si42Zr14", "electron_barrier_eV": 0.57, "hole_barrier_eV": 2.34, "interface_energy_J_per_m2": 1.12, "rough_electron_barrier_at_the_opposite_face_eV": 0.52, "k_mesh": [6, 6, 1], "largest_force_eV_per_angstrom": 0.084, "relaxation_settled": true, "thickest_mixed_layer_angstrom": 0.0, "contact_atoms": 31, "contact_atoms_over_3.6_angstrom_from_the_semiconductors": 23, "structure_from_the_learned_potential": {"lattice_angstrom": [[6.153, 0.0, 0.0], [3.077, 5.329, 0.0], [-0.003, -1.784, 37.32]], "species": ["Cu", "Cu", "Cu", "Si", "Si", "Zr", "Zr", "Zr", "Zr", "Si", "Si", "Si", "Si", "C", "C", "C", "C", "Si", "Si", "Si", "Si", "C", "C", "C", "C", "Si", "Si", "Si", "Si", "C", "C", "C", "C", "Si", "Si", "Si", "Si", "C", "C", "C", "C", "Si", "Si", "Si", "Si", "C", "C", "C", "C", "Si", "Si", "Si", "Si", "C", "C", "C", "C", "Si", "Si", "Si", "Si", "C", "C", "C", "C", "Si", "Si", "Si", "Si", "C", "C", "C", "C", "Si", "Si", "Si", "Si", "C", "C", "C", "C", "Zr", "Zr", "Zr", "Zr", "Si", "Si", "Cu", "Cu", "Cu", "Zr", "Zr", "Cu", "Zr", "Si", "Cu", "Si", "Cu", "Cu", "Zr", "Zr", "Cu", "Zr"], "cartesian_positions_angstrom": [[3.814, 2.28, -14.755], [7.759, 3.561, -14.754], [3.816, 4.831, -14.753], [6.156, 1.781, -14.695], [3.078, 0.006, -14.691], [1.587, 0.974, -12.542], [4.663, 0.81, -12.543], [6.059, 3.558, -12.543], [3.078, 3.557, -12.388], [6.153, 1.778, -10.369], [4.614, 4.466, -10.341], [3.097, 1.766, -10.341], [7.671, 4.43, -10.341], [4.627, 0.878, -9.766], [1.542, 0.907, -9.766], [6.136, 3.55, -9.766], [3.076, 3.554, -9.767], [3.077, 3.555, -7.868], [4.619, 0.887, -7.862], [1.539, 0.896, -7.863], [6.148, 3.553, -7.863], [6.154, 5.331, -7.262], [3.081, 5.331, -7.257], [4.613, 2.663, -7.258], [7.69, 2.67, -7.258], [0.003, 0.001, -5.347], [1.539, 2.667, -5.348], [6.154, 5.33, -5.349], [4.615, 2.664, -5.347], [4.616, 0.888, -4.728], [6.153, 3.553, -4.728], [1.54, 0.89, -4.728], [3.077, 3.553, -4.727], [4.615, 0.888, -2.831], [6.153, 3.553, -2.831], [1.538, 0.888, -2.831], [3.077, 3.553, -2.831], [3.077, 1.776, -2.204], [4.615, 4.441, -2.204], [6.153, 1.776, -2.204], [7.692, 4.441, -2.204], [3.077, 1.776, -0.317], [4.615, 4.441, -0.317], [6.153, 1.776, -0.317], [7.692, 4.441, -0.317], [0.0, 0.0, 0.307], [1.538, 2.664, 0.307], [6.153, 5.329, 0.307], [4.615, 2.664, 0.307], [0.0, 0.0, 2.2], [1.538, 2.664, 2.2], [6.153, 5.329, 2.2], [4.615, 2.664, 2.2], [3.077, 1.776, 2.831], [4.615, 4.441, 2.831], [6.153, 1.776, 2.831], [7.692, 4.441, 2.831], [3.077, 1.774, 4.716], [4.615, 4.439, 4.716], [6.153, 1.774, 4.716], [7.692, 4.438, 4.716], [4.615, 0.886, 5.35], [6.153, 3.55, 5.351], [1.538, 0.886, 5.35], [3.077, 3.55, 5.35], [6.153, 3.549, 7.225], [1.536, 0.884, 7.227], [3.077, 3.551, 7.227], [4.616, 0.884, 7.227], [-0.0, -0.004, 7.855], [3.075, -0.004, 7.858], [4.615, 2.66, 7.858], [1.538, 2.662, 7.858], [6.154, 5.311, 9.743], [7.679, 2.67, 9.743], [4.63, 2.669, 9.743], [0.001, -0.003, 9.743], [4.621, 0.872, 10.383], [3.086, 3.561, 10.384], [1.525, 0.887, 10.384], [6.154, 3.55, 10.405], [3.079, 1.772, 12.004], [6.063, 1.775, 12.238], [7.738, 4.354, 12.24], [4.664, 4.517, 12.24], [6.152, 3.549, 14.351], [6.154, -0.002, 14.359], [1.615, 1.76, 14.413], [3.796, 3.047, 14.414], [3.82, 0.511, 14.416], [7.94, 4.006, 16.428], [5.652, 1.776, 16.428], [3.076, 1.774, 16.456], [4.866, 4.873, 16.43], [6.153, 3.551, 18.486], [3.819, 3.06, 18.489], [6.152, -0.002, 18.486], [3.82, 0.486, 18.489], [1.59, 1.773, 18.49], [7.942, 4.005, 20.538], [5.65, 1.775, 20.539], [3.076, 1.775, 20.526], [4.866, 4.877, 20.538]]}, "structure_relaxed_in_r2scan": {"lattice_angstrom": [[6.153, 0.0, 0.0], [3.077, 5.329, 0.0], [0.002, -1.784, 37.352]], "species": ["Cu", "Cu", "Cu", "Si", "Si", "Zr", "Zr", "Zr", "Zr", "Si", "Si", "Si", "Si", "C", "C", "C", "C", "Si", "Si", "Si", "Si", "C", "C", "C", "C", "Si", "Si", "Si", "Si", "C", "C", "C", "C", "Si", "Si", "Si", "Si", "C", "C", "C", "C", "Si", "Si", "Si", "Si", "C", "C", "C", "C", "Si", "Si", "Si", "Si", "C", "C", "C", "C", "Si", "Si", "Si", "Si", "C", "C", "C", "C", "Si", "Si", "Si", "Si", "C", "C", "C", "C", "Si", "Si", "Si", "Si", "C", "C", "C", "C", "Zr", "Zr", "Zr", "Zr", "Si", "Si", "Cu", "Cu", "Cu", "Zr", "Zr", "Cu", "Zr", "Si", "Cu", "Si", "Cu", "Cu", "Zr", "Zr", "Cu", "Zr"], "cartesian_positions_angstrom": [[3.82, 2.283, -14.81], [7.756, 3.547, -14.809], [3.81, 4.834, -14.81], [6.152, 1.779, -14.727], [3.08, 0.002, -14.723], [1.585, 0.979, -12.579], [4.67, 0.804, -12.576], [6.052, 3.547, -12.569], [3.082, 3.551, -12.406], [6.152, 1.774, -10.386], [4.623, 4.467, -10.369], [3.094, 1.757, -10.368], [7.664, 4.436, -10.369], [4.624, 0.877, -9.739], [1.542, 0.902, -9.739], [6.139, 3.548, -9.742], [3.076, 3.554, -9.775], [3.076, 3.553, -7.88], [4.618, 0.884, -7.86], [1.54, 0.893, -7.86], [6.148, 3.551, -7.862], [6.153, 5.328, -7.245], [3.08, 5.327, -7.246], [4.611, 2.662, -7.247], [7.692, 2.669, -7.247], [0.001, -0.001, -5.35], [1.539, 2.666, -5.35], [6.153, 5.329, -5.349], [4.613, 2.664, -5.35], [4.615, 0.887, -4.72], [6.152, 3.553, -4.72], [1.539, 0.889, -4.72], [3.076, 3.552, -4.719], [4.615, 0.888, -2.831], [6.153, 3.553, -2.831], [1.538, 0.888, -2.831], [3.077, 3.553, -2.831], [3.077, 1.776, -2.204], [4.615, 4.441, -2.204], [6.153, 1.776, -2.204], [7.692, 4.441, -2.204], [3.077, 1.776, -0.317], [4.615, 4.441, -0.317], [6.153, 1.776, -0.317], [7.692, 4.441, -0.317], [0.0, 0.0, 0.307], [1.538, 2.664, 0.307], [6.153, 5.329, 0.307], [4.615, 2.664, 0.307], [0.0, 0.0, 2.2], [1.538, 2.664, 2.2], [6.153, 5.329, 2.2], [4.615, 2.664, 2.2], [3.077, 1.776, 2.831], [4.615, 4.441, 2.831], [6.153, 1.776, 2.831], [7.692, 4.441, 2.831], [3.076, 1.776, 4.718], [4.615, 4.441, 4.719], [6.153, 1.776, 4.719], [7.692, 4.441, 4.718], [4.614, 0.888, 5.347], [6.153, 3.553, 5.348], [1.539, 0.889, 5.347], [3.077, 3.552, 5.347], [6.153, 3.553, 7.233], [1.536, 0.888, 7.235], [3.077, 3.554, 7.235], [4.616, 0.887, 7.235], [-0.0, 0.0, 7.854], [3.075, -0.001, 7.86], [4.616, 2.664, 7.859], [1.538, 2.666, 7.86], [6.152, 5.316, 9.751], [7.68, 2.672, 9.751], [4.626, 2.671, 9.749], [0.0, 0.001, 9.744], [4.619, 0.88, 10.386], [3.083, 3.561, 10.388], [1.528, 0.89, 10.389], [6.152, 3.552, 10.415], [3.077, 1.777, 12.024], [6.079, 1.778, 12.206], [7.727, 4.379, 12.199], [4.656, 4.506, 12.204], [6.156, 3.551, 14.343], [6.156, -0.002, 14.34], [1.609, 1.772, 14.432], [3.816, 3.048, 14.432], [3.815, 0.498, 14.429], [7.948, 4.001, 16.444], [5.649, 1.768, 16.444], [3.079, 1.774, 16.443], [4.873, 4.876, 16.444], [6.156, 3.548, 18.481], [3.824, 3.06, 18.485], [6.157, -0.005, 18.482], [3.824, 0.484, 18.483], [1.592, 1.772, 18.484], [7.942, 4.0, 20.52], [5.651, 1.772, 20.521], [3.077, 1.773, 20.521], [4.874, 4.871, 20.526]]}}], "notes_on_the_results": {"notes": ["the search could add or remove atoms at the chemical potentials given, as if from a reservoir, and the interface energy includes what that gained; had the two crystals been their only source, with pure elements left over, the same cells would give 2.43 J/m², or less if those elements reacted in turn"]}, "run_times": ["structure search with the learned potential PET-MAD (103 atoms): 632 s on 16 vCPUs (AMD EPYC).", "r²SCAN relaxation in our DFT code (103 atoms): 275 s on 16 vCPUs (Intel Xeon).", "r²SCAN single point in our DFT code (103 atoms): 812 s on 16 vCPUs (Intel Xeon)."]}